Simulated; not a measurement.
{"formula": "AuGaBrCl3", "space_group": "P1", "property": "relaxed structure and formation energy", "method": {"name": "r²SCAN+rVV10", "program": "our DFT code", "known_error": "On crystals of molecules or chains in our tests, it missed measured formation enthalpies by 0.07 eV per atom and volumes by 3% on average. Its competing phases and elements may have used any of our builds. Put on one zero, their energies agreed within 0.13 meV per atom in nine of ten, but about one magnetic run in fifty ended in another state."}, "notes": ["The values with spin–orbit coupling rest on a further run, with no atom moved. All the others leave it out. In our tests on six compounds, our DFT code and VASP differed by 0.01 eV per atom on average in the coupling's effect on the formation energy.", "The hull is built from a list of measured and predicted phases of these elements, in the same method. Most of those were relaxed by a learned potential and then loosely by DFT, which in a few left the potential's cell as it was.", "In our tests the cohesive energies of 22 transition metals missed by 0.4 eV per atom on average, and a compound carries its elements' errors in proportion.", "A label such as Cl1 counts that element's sites, in the structure's order.", "The formation energy is relative to fcc Au, α-Ga, solid Br₂ and Cl₂ molecules.", "Our list of phases has no other structure of this formula, so none was compared.", "In our tests on compounds of Rh, Ir, Pd, Pt or Au with oxygen or a halogen, the gap in r²SCAN+rVV10 was typically 30 to 50% narrower than HSE06's, which may itself be too wide.", "With spin–orbit coupling a gap in r²SCAN+rVV10 is usually too narrow, so it needn't be nearer the real one than the gap without."], "caution": "Some of these results are doubtful; see the notes after them.", "structure": {"cell": {"a": 5.142, "b": 6.087, "c": 6.602, "alpha": 114.64, "beta": 110.67, "gamma": 94.09}, "sites": [["Au", "1a", 0, 0, 0], ["Ga", "1a", 0.1434, 0.6527, 0.3009], ["Br", "1a", 0.725, 0.3084, 0.0101], ["Cl", "1a", 0.0245, 0.975, 0.5081], ["Cl", "1a", 0.2831, 0.7264, 0.0401], ["Cl", "1a", 0.4669, 0.538, 0.5163]], "relaxed_in": "r²SCAN+rVV10", "before_relaxation": {"source": "a calculated one from the Open Quantum Materials Database", "space_group": "P1", "cell": {"a": 5.782, "b": 6.053, "c": 6.509, "alpha": 111.97, "beta": 115.17, "gamma": 92.6}, "sites": [["Au", "1a", 0, 0, 0], ["Ga", "1a", 0.1869, 0.669, 0.3599], ["Br", "1a", 0.7797, 0.3397, 0.095], ["Cl", "1a", 0.1009, 0.9979, 0.5738], ["Cl", "1a", 0.2776, 0.7308, 0.0759], ["Cl", "1a", 0.5002, 0.5463, 0.5713]]}}, "values": {"formation_energy_eV_per_atom": -0.888, "energy_above_hull_meV_per_atom": 61, "cohesive_energy_eV_per_atom": 2.93, "band_gap_eV": 2.8, "gap_is_direct": false, "least_direct_gap_eV": 3.72, "density_g_per_cm3": 4.43, "volume_Å3_per_atom": 28.3, "magnetic_order": "none", "formation_energy_with_spin_orbit_eV_per_atom": -0.872, "band_gap_with_spin_orbit_eV": 2.68, "least_direct_gap_with_spin_orbit_eV": 3.49, "dimensions_of_bonding": 1, "is_polar": true, "nearest_neighbours_Å": {"Ga–Cl": 2.15, "Au–Cl": 2.32, "Ga–Br": 2.41}, "neighbours": {"Au": "4 Cl (1 at 2.32 and 3 at 3.24 to 3.38 Å) and 1 Br at 2.42 Å [1 more Cl at 3.45 Å]", "Ga": "3 Cl (2 at 2.15 and 1 at 2.27 Å) and 1 Br at 2.41 Å [GaCl₃Br tetrahedron, angles 100 to 115°]", "Br": "1 Ga at 2.41 Å and 1 Au at 2.42 Å (Ga–Br–Au 93°)", "Cl1": "1 Ga at 2.15 Å and 1 Au at 3.24 Å (Ga–Cl–Au 114°)", "Cl2": "1 Ga at 2.27 Å and 1 Au at 2.32 Å (Ga–Cl–Au 96°)", "Cl3": "1 Ga at 2.15 Å"}, "shortest_distances_of_other_pairs_Å": {"Au–Ga": 3.41}, "lowest_mixture_of_other_formulas": [{"formula": "GaCl3", "space_group": "P2_1/c", "share_of_atoms": 0.667, "formation_energy_eV_per_atom": -1.366, "structure_is_by_analogy": true}, {"formula": "AuBr3", "space_group": "P2_1/c", "share_of_atoms": 0.222, "formation_energy_eV_per_atom": -0.172, "structure_is_from": "the Materials Project"}, {"formula": "Au", "share_of_atoms": 0.111}], "energy_above_that_mixture_meV_per_atom": 61}, "notes_on_the_results": {"notes": ["DFT reaches this structure both by itself and after a learned potential has taken the relaxation's first steps. No distortion of lower symmetry was looked for, except any that an order of spins or orbitals brings, so the crystal may be unstable against one.", "The crystal's relaxation moved far from the starting structure.", "Through its 1 Br and 4 Cl, Au shares an edge with 1 Ga, and corners with 2 Au (Au–Cl–Au 173°) and 3 Ga. Through its 1 Br and 3 Cl, Ga shares an edge with 1 Au, and corners with 3 Au.", "The strongest bonds, judged by their lengths, form chains, and the shortest contact between those is Au–Cl at 3.24 Å.", "The GaCl₃ in the mixture lies 5 meV per atom below a measured form, which is in space group C2/m (COD 8103997).", "No moments survive from a start with parallel spins.", "The band gap is indirect, from a point near k = (0.26, −0.27, 0.5) to Γ. The least direct gap lies at a point near k = (0.1, 0.12, −0.29). Here k is in the reciprocal axes of the conventional cell."]}, "run_times": {"relaxation_and_ground_state": ["The learned potential PET-MAD, first guess at the structure, which DFT may not use (6 atoms): 11 s on 4 vCPUs (Intel Xeon).", "Our DFT code, r²SCAN+rVV10 single point, 3 runs (6 atoms): from 16 s (36 k-points) to 42 s (4×4×4 k-mesh, spin-polarised) on 4 vCPUs (Intel Xeon), summing to 97 s.", "Our DFT code, r²SCAN+rVV10 relaxation, 3 runs (6 atoms): from 3 s (64 k-points, 2 steps) to 20 s (4×4×4 k-mesh, 11 steps) on 16 vCPUs, summing to 41 s.", "Our DFT code, r²SCAN+rVV10 relaxation, 2 runs (6 atoms, 36 k-points): 29 s (5 steps) and 32 s (7 steps) on 4 vCPUs (Intel Xeon).", "Our DFT code, r²SCAN+rVV10 single point with band energies (6 atoms, 64 k-points, bands at 203 k-points): 6 s on 16 vCPUs (AMD EPYC).", "Our DFT code, r²SCAN+rVV10 single point with band energies, 2 runs (6 atoms, 64 k-points): 17 s (bands at 30 k-points) and 36 s (bands at 66 k-points) on 4 vCPUs (Intel Xeon).", "Our DFT code, r²SCAN+rVV10+SOC single point with band energies, 2 runs (6 atoms, 36 k-points): 8 s (bands at 16 k-points) and 14 s (with a search for the band edges over many further k-points) on 16 vCPUs (Intel Xeon).", "Together these used 33 vCPU-minutes."]}}